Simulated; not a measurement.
{"formula": "NaBrO3", "space_group": "P2_13", "property": "the electronic and static permittivities, Born charges and optical vibrations at Γ", "method": {"name": "the dielectric response, starting from the crystal as relaxed in r²SCAN+D3", "program": "our DFT code", "run_in": "r²SCAN+D3", "as_run": ["Our DFT code calculated the response to a field and the vibrations at Γ by perturbation theory in r²SCAN+D3, for the relaxed crystal."], "by_quantity": ["birefringence: r²SCAN+D3, of the electrons alone, at long wavelengths; in size", "refractive index: r²SCAN+D3, of the electrons alone, at long wavelengths"], "in_general": "Perturbation theory gives the electronic permittivity and, except in most magnets, the Born charges. Where it can't take the ground state's functional, another stands in. Harmonic vibrations give the ions' part. Against measurements, r²SCAN's electronic permittivity was typically 5% off (HSE06's 2%), at worst 31% high or 66% low, and the top frequency 3%. Across 120 crystals, r²SCAN's static permittivity was typically 4% off below 20, and 21% above. Our DFT code gives the electrons' response and force constants. A repeat uses VASP. Our own scripts take slopes where runs give only forces or Berry phases, impose symmetry and sum rules, find the modes, and apply Gonze and Lee's formulas."}, "notes": ["Our DFT code calculated the response to a field and the vibrations at Γ by perturbation theory in r²SCAN+D3, for the relaxed crystal."], "values": {"electronic_permittivity": 2.72, "static_permittivity": 5.8, "refractive_index": 1.648, "birefringence": 0, "lowest_optical_vibration_at_Γ_in_cm⁻¹": 69, "highest_vibration_at_Γ_without_the_longitudinal_shift_in_cm⁻¹": 828, "highest_vibration_at_Γ_with_the_longitudinal_shift_in_cm⁻¹": 847}, "structure": {"cell": {"a": 6.621}, "sites": [["Na", "4a", 0.0775, 0.0775, 0.0775], ["Br", "4a", 0.403, 0.403, 0.403], ["O", "12b", 0.0055, 0.216, 0.4009]], "relaxed_in": "r²SCAN+D3", "starting_structure": "a measured one from the Crystallography Open Database"}, "notes_on_the_results": {"notes": ["Electronic permittivity ε∞, with the ions held: 2.72. Well below the gap and above the vibrations, the mean gives a refractive index of 1.648.", "Born charges in e, as means over directions: Na +1.15, Br +2.59 (principal values +2.06, +2.86 and +2.86), O −1.25 (principal values −2.08, −0.86 and −0.81).", "Static permittivity, with the ions free and the cell held: 5.75. Of the 3.03 that the ions add to the mean, 0.80 comes from the vibration at 164 cm⁻¹ (kinetic energy 54% Na and 39% O), 0.67 from that at 82 cm⁻¹ (43% Br, 35% O and 21% Na) and 0.36 from that at 145 cm⁻¹ (69% O and 27% Na). The polar vibrations' mean frequency, weighted by what each adds and taken over inverse squares, is 137 cm⁻¹.", "Optical vibrations at Γ, without the longitudinal shift, run from 69 to 828 cm⁻¹, and number 57. The lowest one's kinetic energy is 47% Br, 37% O and 15% Na, and the highest one's 86% O and 14% Br. With the field that a long polar wave brings, the highest frequency in any direction is 847 cm⁻¹, and that vibration's kinetic energy is 80% O and 20% Br."]}, "run_times": {"this_calculation": ["Our DFT code, r²SCAN+D3 DFPT Γ-point phonons, permittivity and Born charges with their ground state (20 atoms, 32 k-points, 32-point k-mesh for the field's response in a reduced basis): 1.8 min on 16 vCPUs (AMD EPYC)."]}}